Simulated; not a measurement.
{"material": "Si₀.₉₃₇₅Sn₀.₀₆₂₅/Si₀.₇₅Ge₀.₂₅ on Si(110)", "family": "junctions of silicon, germanium and tin", "design": {"substrate": "Si", "face": "110", "first": "Si0.9375Sn0.0625", "second": "Si0.75Ge0.25"}, "junction": "Si₀.₉₃₇₅Sn₀.₀₆₂₅/Si₀.₇₅Ge₀.₂₅ on Si(110)", "substrate": "Si", "face": "110", "method": "VASP. Each layer is strained to the substrate's lattice and relaxed in r²SCAN+rVV10. Its band edges are HSE06's, plus the shift that spin–orbit coupling gives the valence edge in r²SCAN. A superlattice of the two, relaxed in r²SCAN, lines them up. An alloy's conduction edge is the centre of its lowest unfolded valley. Its valence edge comes from the centre of its cell's three top levels, split again by the standard three-band formula, with its parents' calculated splitting under this strain and the cell's own strength of spin–orbit coupling.", "check_against_measurements": {"summary": "Against 19 measured junctions on (001), the barrier for holes missed by 0.10 eV on average, which passed narrowly. Most were measured by only one laboratory each, 17 have pure silicon as one side, and only three differ in tin, by up to 10%. The four barriers for electrons all join silicon to alloys with at most 35% germanium, so those in germanium-rich or tin alloys are unchecked, as are junctions of germanium with its tin alloys, the (110) face and the gaps.", "properties": {"barrier for holes": {"bar": "met", "least_change_taken_as_resolved": "0.2 eV"}, "barrier for electrons": {"bar": "missed, with only four measured junctions against the six needed, though those were 0.05 eV off on average", "least_change_taken_as_resolved": "0.2 eV"}}}, "limits": "The atoms are at rest and the interfaces abrupt. Each layer is taken as coherent and uniform, whether or not it could be grown so. This method's gaps are mostly too small, by up to about 0.3 eV in cubic III–V compounds, 0.5 in cubic II–VI ones and 0.9 in ZnO, so it can close a narrow gap that is really open. Against the centre of the top levels in cells of 256 atoms, in r²SCAN without spin–orbit coupling, an alloy's valence edge was mostly within 0.04 eV, but up to 0.12 too low in alloys of very unlike anions, whose highest, partly localised level lay up to 0.18 above it. The small cell also mixes the valleys, so the conduction edge can lie 0.3 eV above the cell's lowest level, and is then uncertain by about 0.1.", "definition": "A barrier is the step in energy that a carrier meets in passing from the first layer into the second, as the mean of the superlattice's two interfaces. For electrons it is the second layer's conduction edge less the first's, and for holes the first layer's valence edge less the second's.", "barriers_eV": {"HSE06": {"electrons": 0.134, "holes": -0.003}, "HSE06 with spin–orbit coupling": {"electrons": 0.134, "holes": -0.006}}, "alignment_as_calculated": "of type II, with electrons in the first layer and holes in the second, whose edges lie 0.77 eV apart, though its smaller barrier is near enough to zero for the method's error to change the type", "first_layer": {"material": "Si0.9375Sn0.0625", "cell": "one special quasirandom structure of 32 atoms", "unstrained_a_by_Vegards_law_A": 5.5, "mean_strain_in_plane_percent": -1.24, "strain_along_growth_axis_percent": 0.61, "mean_tensile_stress_in_plane_GPa": -2.6, "mean_bond_lengths_A": {"Si–Si": 2.348, "Si–Sn": 2.511}, "band_gap_eV": {"HSE06": 0.806, "HSE06 with spin–orbit coupling": 0.778}, "HSE06_valleys_above_conduction_edge_eV": {"Δ": [0.15, 0.16, 0.0], "X": [0.29, 0.25, 0.02], "L": [1.24, 1.25, 1.03, 1.02], "Γ": [2.06]}, "splitting_of_top_two_valence_bands_from_its_parents_under_this_strain_eV": 0.067, "small_cells_own_highest_level_above_the_valence_edge_eV": 0.018, "structure_before_relaxing": {"cell_A": [[7.682, 0.0, 0.0], [0.0, 10.864, 0.0], [0.0, 0.0, 7.836]], "symbols": ["Si", "Si", "Si", "Si", "Si", "Si", "Si", "Si", "Si", "Si", "Si", "Si", "Si", "Sn", "Si", "Si", "Si", "Si", "Si", "Si", "Si", "Si", "Si", "Si", "Si", "Si", "Si", "Si", "Si", "Si", "Si", "Sn"], "positions_A": [[0.0, 0.0, 0.98], [0.0, 1.358, 2.939], [1.92, 2.716, 2.939], [1.92, 4.074, 0.98], [0.0, 0.0, 4.898], [0.0, 1.358, 6.857], [1.92, 2.716, 6.857], [1.92, 4.074, 4.898], [0.0, 5.432, 0.98], [0.0, 6.79, 2.939], [1.92, 8.148, 2.939], [1.92, 9.506, 0.98], [0.0, 5.432, 4.898], [0.0, 6.79, 6.857], [1.92, 8.148, 6.857], [1.92, 9.506, 4.898], [3.841, 0.0, 0.98], [3.841, 1.358, 2.939], [5.762, 2.716, 2.939], [5.762, 4.074, 0.98], [3.841, 0.0, 4.898], [3.841, 1.358, 6.857], [5.762, 2.716, 6.857], [5.762, 4.074, 4.898], [3.841, 5.432, 0.98], [3.841, 6.79, 2.939], [5.762, 8.148, 2.939], [5.762, 9.506, 0.98], [3.841, 5.432, 4.898], [3.841, 6.79, 6.857], [5.762, 8.148, 6.857], [5.762, 9.506, 4.898]]}, "structure_after_relaxing": {"cell_A": [[7.682, 0.0, 0.0], [0.0, 10.864, 0.0], [0.0, 0.0, 7.826]], "symbols": ["Si", "Si", "Si", "Si", "Si", "Si", "Si", "Si", "Si", "Si", "Si", "Si", "Si", "Sn", "Si", "Si", "Si", "Si", "Si", "Si", "Si", "Si", "Si", "Si", "Si", "Si", "Si", "Si", "Si", "Si", "Si", "Sn"], "positions_A": [[0.004, 0.007, 0.979], [0.019, 1.378, 2.918], [1.941, 2.722, 2.917], [1.938, 4.035, 0.995], [0.114, 0.104, 4.892], [0.019, 1.379, 6.866], [1.92, 2.749, 6.864], [1.939, 4.044, 4.871], [0.016, 5.311, 1.092], [0.023, 6.752, 2.911], [1.927, 8.156, 2.93], [1.939, 9.529, 0.995], [-0.002, 5.343, 4.772], [0.021, 6.753, 6.862], [2.033, 8.261, 6.845], [1.943, 9.535, 4.87], [3.838, 0.034, 1.001], [3.825, 1.377, 2.92], [5.743, 2.696, 2.935], [5.739, 4.038, 0.996], [3.733, 0.133, 4.878], [3.824, 1.383, 6.868], [5.763, 2.723, 6.846], [5.741, 4.041, 4.871], [3.817, 5.412, 0.98], [3.822, 6.754, 2.915], [5.762, 8.05, 2.817], [5.742, 9.528, 1.006], [3.84, 5.441, 4.889], [3.812, 6.76, 6.868], [5.64, 8.155, 6.975], [5.748, 9.514, 4.872]]}}, "second_layer": {"material": "Si0.75Ge0.25", "cell": "one special quasirandom structure of 32 atoms", "unstrained_a_by_Vegards_law_A": 5.486, "mean_strain_in_plane_percent": -0.98, "strain_along_growth_axis_percent": 0.31, "mean_tensile_stress_in_plane_GPa": -1.9, "mean_bond_lengths_A": {"Ge–Ge": 2.415, "Si–Ge": 2.379, "Si–Si": 2.346}, "band_gap_eV": {"HSE06": 0.936, "HSE06 with spin–orbit coupling": 0.907}, "HSE06_valleys_above_conduction_edge_eV": {"Δ": [0.09, 0.09, 0.0], "X": [0.18, 0.21, 0.06], "L": [0.98, 0.99, 0.82, 0.83], "Γ": [2.1]}, "splitting_of_top_two_valence_bands_from_its_parents_under_this_strain_eV": 0.058, "small_cells_own_highest_level_above_the_valence_edge_eV": -0.004, "structure_before_relaxing": {"cell_A": [[7.682, 0.0, 0.0], [0.0, 10.864, 0.0], [0.0, 0.0, 7.805]], "symbols": ["Si", "Si", "Si", "Ge", "Si", "Si", "Si", "Si", "Ge", "Si", "Si", "Si", "Ge", "Si", "Si", "Si", "Si", "Si", "Si", "Si", "Si", "Ge", "Ge", "Si", "Ge", "Si", "Ge", "Si", "Si", "Ge", "Si", "Si"], "positions_A": [[0.0, 0.0, 0.976], [0.0, 1.358, 2.927], [1.92, 2.716, 2.927], [1.92, 4.074, 0.976], [0.0, 0.0, 4.878], [0.0, 1.358, 6.829], [1.92, 2.716, 6.829], [1.92, 4.074, 4.878], [0.0, 5.432, 0.976], [0.0, 6.79, 2.927], [1.92, 8.148, 2.927], [1.92, 9.506, 0.976], [0.0, 5.432, 4.878], [0.0, 6.79, 6.829], [1.92, 8.148, 6.829], [1.92, 9.506, 4.878], [3.841, 0.0, 0.976], [3.841, 1.358, 2.927], [5.762, 2.716, 2.927], [5.762, 4.074, 0.976], [3.841, 0.0, 4.878], [3.841, 1.358, 6.829], [5.762, 2.716, 6.829], [5.762, 4.074, 4.878], [3.841, 5.432, 0.976], [3.841, 6.79, 2.927], [5.762, 8.148, 2.927], [5.762, 9.506, 0.976], [3.841, 5.432, 4.878], [3.841, 6.79, 6.829], [5.762, 8.148, 6.829], [5.762, 9.506, 4.878]]}, "structure_after_relaxing": {"cell_A": [[7.682, 0.0, 0.0], [0.0, 10.864, 0.0], [0.0, 0.0, 7.782]], "symbols": ["Si", "Si", "Si", "Ge", "Si", "Si", "Si", "Si", "Ge", "Si", "Si", "Si", "Ge", "Si", "Si", "Si", "Si", "Si", "Si", "Si", "Si", "Ge", "Ge", "Si", "Ge", "Si", "Ge", "Si", "Si", "Ge", "Si", "Si"], "positions_A": [[0.008, 0.01, 0.976], [-0.003, 1.342, 2.925], [1.92, 2.678, 2.946], [1.912, 4.02, 0.976], [0.003, 0.006, 4.86], [0.022, 1.331, 6.802], [1.9, 2.704, 6.78], [1.935, 4.045, 4.859], [-0.018, 5.465, 0.977], [0.024, 6.815, 2.923], [1.92, 8.163, 2.923], [1.918, 9.501, 0.983], [0.006, 5.444, 4.86], [-0.002, 6.831, 6.805], [1.902, 8.186, 6.807], [1.914, 9.506, 4.855], [3.835, -0.015, 0.996], [3.845, 1.337, 2.922], [5.763, 2.7, 2.922], [5.768, 4.052, 1.004], [3.839, -0.021, 4.841], [3.817, 1.322, 6.806], [5.782, 2.73, 6.806], [5.745, 4.071, 4.832], [3.857, 5.437, 0.999], [3.817, 6.795, 2.946], [5.762, 8.168, 2.926], [5.765, 9.527, 0.957], [3.834, 5.415, 4.839], [3.844, 6.809, 6.78], [5.781, 8.193, 6.804], [5.769, 9.531, 4.882]]}}, "superlattice_before_relaxing": {"cell_A": [[7.682, 0.0, 0.0], [0.0, 10.864, 0.0], [0.0, 0.0, 31.217]], "symbols": ["Si", "Si", "Si", "Si", "Si", "Si", "Si", "Si", "Si", "Si", "Si", "Si", "Si", "Sn", "Si", "Si", "Si", "Si", "Si", "Si", "Si", "Si", "Si", "Si", "Si", "Si", "Si", "Si", "Si", "Si", "Si", "Sn", "Si", "Si", "Si", "Si", "Si", "Si", "Si", "Si", "Si", "Si", "Si", "Si", "Si", "Sn", "Si", "Si", "Si", "Si", "Si", "Si", "Si", "Si", "Si", "Si", "Si", "Si", "Si", "Si", "Si", "Si", "Si", "Sn", "Si", "Si", "Si", "Ge", "Si", "Si", "Si", "Si", "Ge", "Si", "Si", "Si", "Ge", "Si", "Si", "Si", "Si", "Si", "Si", "Si", "Si", "Ge", "Ge", "Si", "Ge", "Si", "Ge", "Si", "Si", "Ge", "Si", "Si", "Si", "Si", "Si", "Ge", "Si", "Si", "Si", "Si", "Ge", "Si", "Si", "Si", "Ge", "Si", "Si", "Si", "Si", "Si", "Si", "Si", "Si", "Ge", "Ge", "Si", "Ge", "Si", "Ge", "Si", "Si", "Ge", "Si", "Si"], "positions_A": [[0.004, 0.007, 0.979], [0.019, 1.378, 2.918], [1.941, 2.722, 2.917], [1.938, 4.035, 0.995], [0.114, 0.104, 4.892], [0.019, 1.379, 6.866], [1.92, 2.749, 6.864], [1.939, 4.044, 4.871], [0.016, 5.311, 1.092], [0.023, 6.752, 2.911], [1.927, 8.156, 2.93], [1.939, 9.529, 0.995], [7.68, 5.343, 4.772], [0.021, 6.753, 6.862], [2.033, 8.261, 6.845], [1.943, 9.535, 4.87], [3.838, 0.034, 1.001], [3.825, 1.377, 2.92], [5.743, 2.696, 2.935], [5.739, 4.038, 0.996], [3.733, 0.133, 4.878], [3.824, 1.383, 6.868], [5.763, 2.723, 6.846], [5.741, 4.041, 4.871], [3.817, 5.412, 0.98], [3.822, 6.754, 2.915], [5.762, 8.05, 2.817], [5.742, 9.528, 1.006], [3.84, 5.441, 4.889], [3.812, 6.76, 6.868], [5.64, 8.155, 6.975], [5.748, 9.514, 4.872], [0.004, 0.007, 8.805], [0.019, 1.378, 10.744], [1.941, 2.722, 10.743], [1.938, 4.035, 8.821], [0.114, 0.104, 12.718], [0.019, 1.379, 14.691], [1.92, 2.749, 14.69], [1.939, 4.044, 12.697], [0.016, 5.311, 8.918], [0.023, 6.752, 10.737], [1.927, 8.156, 10.755], [1.939, 9.529, 8.82], [7.68, 5.343, 12.598], [0.021, 6.753, 14.688], [2.033, 8.261, 14.671], [1.943, 9.535, 12.696], [3.838, 0.034, 8.827], [3.825, 1.377, 10.746], [5.743, 2.696, 10.761], [5.739, 4.038, 8.822], [3.733, 0.133, 12.704], [3.824, 1.383, 14.694], [5.763, 2.723, 14.672], [5.741, 4.041, 12.697], [3.817, 5.412, 8.806], [3.822, 6.754, 10.741], [5.762, 8.05, 10.643], [5.742, 9.528, 8.832], [3.84, 5.441, 12.715], [3.812, 6.76, 14.694], [5.64, 8.155, 14.801], [5.748, 9.514, 12.698], [0.008, 0.01, 16.628], [7.679, 1.342, 18.577], [1.92, 2.678, 18.598], [1.912, 4.02, 16.627], [0.003, 0.006, 20.512], [0.022, 1.331, 22.454], [1.9, 2.704, 22.432], [1.935, 4.045, 20.511], [7.664, 5.465, 16.628], [0.024, 6.815, 18.574], [1.92, 8.163, 18.574], [1.918, 9.501, 16.634], [0.006, 5.444, 20.512], [7.68, 6.831, 22.457], [1.902, 8.186, 22.459], [1.914, 9.506, 20.507], [3.835, 10.849, 16.648], [3.845, 1.337, 18.574], [5.763, 2.7, 18.574], [5.768, 4.052, 16.656], [3.839, 10.843, 20.493], [3.817, 1.322, 22.458], [5.782, 2.73, 22.458], [5.745, 4.071, 20.484], [3.857, 5.437, 16.651], [3.817, 6.795, 18.598], [5.762, 8.168, 18.578], [5.765, 9.527, 16.609], [3.834, 5.415, 20.491], [3.844, 6.809, 22.432], [5.781, 8.193, 22.456], [5.769, 9.531, 20.534], [0.008, 0.01, 24.41], [7.679, 1.342, 26.36], [1.92, 2.678, 26.38], [1.912, 4.02, 24.41], [0.003, 0.006, 28.295], [0.022, 1.331, 30.236], [1.9, 2.704, 30.215], [1.935, 4.045, 28.293], [7.664, 5.465, 24.411], [0.024, 6.815, 26.357], [1.92, 8.163, 26.357], [1.918, 9.501, 24.417], [0.006, 5.444, 28.294], [7.68, 6.831, 30.24], [1.902, 8.186, 30.241], [1.914, 9.506, 28.29], [3.835, 10.849, 24.43], [3.845, 1.337, 26.356], [5.763, 2.7, 26.356], [5.768, 4.052, 24.438], [3.839, 10.843, 28.275], [3.817, 1.322, 30.24], [5.782, 2.73, 30.24], [5.745, 4.071, 28.266], [3.857, 5.437, 24.433], [3.817, 6.795, 26.381], [5.762, 8.168, 26.36], [5.765, 9.527, 24.391], [3.834, 5.415, 28.274], [3.844, 6.809, 30.215], [5.781, 8.193, 30.238], [5.769, 9.531, 28.316]]}, "superlattice_after_relaxing": {"cell_A": [[7.682, 0.0, 0.0], [0.0, 10.864, 0.0], [0.0, 0.0, 31.217]], "symbols": ["Si", "Si", "Si", "Si", "Si", "Si", "Si", "Si", "Si", "Si", "Si", "Si", "Si", "Sn", "Si", "Si", "Si", "Si", "Si", "Si", "Si", "Si", "Si", "Si", "Si", "Si", "Si", "Si", "Si", "Si", "Si", "Sn", "Si", "Si", "Si", "Si", "Si", "Si", "Si", "Si", "Si", "Si", "Si", "Si", "Si", "Sn", "Si", "Si", "Si", "Si", "Si", "Si", "Si", "Si", "Si", "Si", "Si", "Si", "Si", "Si", "Si", "Si", "Si", "Sn", "Si", "Si", "Si", "Ge", "Si", "Si", "Si", "Si", "Ge", "Si", "Si", "Si", "Ge", "Si", "Si", "Si", "Si", "Si", "Si", "Si", "Si", "Ge", "Ge", "Si", "Ge", "Si", "Ge", "Si", "Si", "Ge", "Si", "Si", "Si", "Si", "Si", "Ge", "Si", "Si", "Si", "Si", "Ge", "Si", "Si", "Si", "Ge", "Si", "Si", "Si", "Si", "Si", "Si", "Si", "Si", "Ge", "Ge", "Si", "Ge", "Si", "Ge", "Si", "Si", "Ge", "Si", "Si"], "positions_A": [[0.007, -0.0, 1.006], [0.025, 1.39, 2.921], [1.929, 2.753, 2.875], [1.91, 4.076, 0.945], [0.118, 0.113, 4.887], [0.019, 1.384, 6.857], [1.921, 2.753, 6.846], [1.945, 4.043, 4.852], [0.016, 5.445, 0.946], [0.03, 6.753, 2.876], [1.923, 8.153, 2.948], [1.912, 9.485, 1.003], [7.681, 5.33, 4.728], [0.021, 6.766, 6.812], [2.037, 8.272, 6.832], [1.953, 9.554, 4.865], [3.839, -0.048, 1.018], [3.822, 1.393, 2.873], [5.757, 2.712, 2.923], [5.774, 4.098, 1.019], [3.732, 0.168, 4.851], [3.827, 1.392, 6.854], [5.766, 2.729, 6.841], [5.739, 4.038, 4.868], [3.827, 5.407, 1.002], [3.818, 6.755, 2.922], [5.766, 8.038, 2.787], [5.774, 9.489, 0.954], [3.843, 5.443, 4.888], [3.815, 6.771, 6.855], [5.639, 8.173, 6.94], [5.741, 9.534, 4.827], [0.005, 0.014, 8.792], [0.02, 1.389, 10.725], [1.94, 2.735, 10.72], [1.937, 4.048, 8.797], [0.114, 0.107, 12.69], [0.019, 1.379, 14.659], [1.917, 2.742, 14.646], [1.938, 4.06, 12.674], [0.017, 5.33, 8.882], [0.023, 6.761, 10.711], [1.927, 8.162, 10.737], [1.94, 9.535, 8.807], [7.679, 5.356, 12.58], [0.022, 6.772, 14.673], [2.035, 8.279, 14.652], [1.944, 9.543, 12.672], [3.839, 0.04, 8.808], [3.826, 1.39, 10.723], [5.745, 2.709, 10.742], [5.743, 4.051, 8.806], [3.735, 0.137, 12.676], [3.821, 1.391, 14.661], [5.764, 2.722, 14.641], [5.743, 4.053, 12.678], [3.819, 5.421, 8.787], [3.823, 6.763, 10.717], [5.762, 8.058, 10.628], [5.744, 9.534, 8.812], [3.843, 5.453, 12.687], [3.814, 6.787, 14.648], [5.64, 8.172, 14.814], [5.749, 9.518, 12.692], [0.004, 0.017, 16.602], [7.671, 1.33, 18.575], [1.928, 2.645, 18.641], [1.944, 3.975, 16.678], [0.001, -0.003, 20.519], [0.022, 1.324, 22.462], [1.898, 2.701, 22.449], [1.929, 4.045, 20.529], [7.664, 5.33, 16.779], [0.018, 6.816, 18.608], [1.923, 8.166, 18.556], [1.944, 9.545, 16.627], [0.005, 5.456, 20.552], [7.679, 6.821, 22.502], [1.897, 8.177, 22.474], [1.905, 9.486, 20.512], [3.831, 10.932, 16.633], [3.845, 1.32, 18.619], [5.745, 2.684, 18.583], [5.732, 3.993, 16.632], [3.837, 10.81, 20.517], [3.813, 1.313, 22.47], [5.78, 2.725, 22.46], [5.748, 4.074, 20.484], [3.847, 5.442, 16.624], [3.819, 6.793, 18.589], [5.756, 8.179, 18.608], [5.732, 9.568, 16.662], [3.83, 5.412, 20.49], [3.842, 6.798, 22.443], [5.782, 8.179, 22.488], [5.774, 9.514, 20.573], [0.007, 0.004, 24.424], [7.679, 1.329, 26.38], [1.921, 2.662, 26.404], [1.913, 4.006, 24.435], [0.005, 0.001, 28.324], [0.023, 1.328, 30.27], [1.903, 2.711, 30.26], [1.938, 4.027, 28.316], [7.664, 5.451, 24.446], [0.024, 6.808, 26.384], [1.92, 8.159, 26.376], [1.917, 9.495, 24.431], [0.008, 5.427, 28.312], [7.681, 6.808, 30.259], [1.902, 8.169, 30.262], [1.914, 9.497, 28.314], [3.833, 10.843, 24.448], [3.844, 1.323, 26.378], [5.761, 2.687, 26.374], [5.767, 4.038, 24.454], [3.838, 10.838, 28.302], [3.818, 1.314, 30.274], [5.782, 2.731, 30.272], [5.743, 4.058, 28.284], [3.857, 5.428, 24.452], [3.816, 6.788, 26.404], [5.762, 8.163, 26.376], [5.764, 9.522, 24.41], [3.832, 5.406, 28.3], [3.845, 6.783, 30.262], [5.783, 8.175, 30.234], [5.769, 9.524, 28.328]]}, "run_times": ["r²SCAN+rVV10 relaxation of a strained layer in VASP, 2 runs (32 atoms): 843 to 1,089 s each on 16 vCPUs (AMD EPYC, Intel Xeon).", "r²SCAN and HSE06 levels of a strained layer in VASP, 2 runs (32 atoms): 399 to 1,033 s each on 16 vCPUs (AMD EPYC).", "r²SCAN levels of a strained layer, without and with spin–orbit coupling, in VASP, 2 runs (32 atoms): 288 to 296 s each on 16 vCPUs (AMD EPYC, Intel Xeon).", "r²SCAN relaxation of the superlattice in VASP (128 atoms): 698 s on 60 vCPUs (Intel Xeon)."]}